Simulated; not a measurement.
{"formula": "MnRu4Ga3", "space_group": "I4/mmm", "property": "magnetic ground state among collinear orders", "method": {"name": "r²SCAN", "program": "dft", "known_error": "On metals of V to Ni other than oxides and halides in our tests, it told rightly whether a magnet has a net moment or is an antiferromagnet in 82 of 96, made strong magnets' net moments 14% too large on average, and gave moments to 13 of 22 that have no magnetic order. Its competing phases and elements may have used one too. Put on one zero, their energies agreed within 0.13 meV per atom in nine of ten, but about one magnetic run in fifty ended in another state."}, "notes": ["The moments are spins alone, and a site's is that within a sphere whose radius is about 0.4 of its atom's shortest bond.", "Plain r²SCAN's moments in the antiferromagnetic metals that we tested were about right where the measured ones are large, but 1 to 2 μB too high where those are about 2 μB or less. Plain r²SCAN also gives moments, small or large, to many metals that have no magnetic order."], "caution": "Some of these results are doubtful; see the notes after them.", "values": {"magnetic_order": "antiferromagnetic", "kind_of_order_is_decided_in_this_method": true, "net_moment_μB_per_formula_unit": 0.0, "site_moments_μB": {"Mn": [3.11, -3.11], "Ru": [0.21, -0.21, 0.0]}, "list_of_orders": [{"order": "the ground state's order (spins opposed in half of the Mn–Mn pairs at 4.23 Å, half at 5.98 Å and 1/4 at 6.70 Å)", "energy_meV_per_magnetic_atom": -5.4}, {"order": "parallel spins", "energy_meV_per_magnetic_atom": 0}, {"order": "spins opposed in half of the Mn–Mn pairs at 4.23 Å, all at 5.98 Å and half at 6.70 Å", "energy_meV_per_magnetic_atom": 14.3}, {"order": "spins opposed in all of the Mn–Mn pairs at 4.23 Å, none at 5.98 Å and half at 6.70 Å", "energy_meV_per_magnetic_atom": 16.0}]}, "structure": {"cell": {"a": 4.226, "c": 11.978}, "sites": [["Mn", "2a", 0, 0, 0], ["Ru", "8g", 0, 0.5, 0.1249], ["Ga", "2b", 0, 0, 0.5], ["Ga", "4e", 0, 0, 0.2496]], "relaxed_in": "r²SCAN", "starting_structure": "a calculated one from the Alexandria database"}, "ground_state": {"method": "r²SCAN", "program": "dft", "energy_above_hull_meV_per_atom": 0}, "notes_on_the_results": {"notes": ["By their coarse meshes of k-points, the list's energies can be several meV off.", "Spins are opposed in half of the Mn–Mn pairs at 4.23 Å and in half at 5.98 Å. The spins form (110) layers 3.0 Å apart, two up and two down.", "This is the lowest state found from five collinear starts. The list's distances and energies, per Mn, are from rougher runs with fewer k-points, on the structure relaxed from parallel spins. With the two compared states relaxed and with the full k-points, this state lies 8.3 meV per Mn below parallel spins. The list leaves out further states, from +21 up."]}}